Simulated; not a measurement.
{"formula": "Sb2S3", "space_group": "P2_1/c", "property": "electric field gradients and quadrupole couplings", "method": {"name": "r²SCAN+rVV10", "program": "dft", "known_error": "In our tests on 74 crystals, 83 quadrupole couplings of various elements lay typically 10% from the measured ones, and within 25% four times in five, though small ones can be far off."}, "notes": ["The gradients are for atoms at rest. Vzz is the tensor's principal value of largest size. A coupling is the size of eQVzz/h, for the isotope's tabulated quadrupole moment Q (Stone, IAEA, INDC(NDS)-0833, 2021). A site's number counts its element's sites in the structure's order.", "Spin–orbit coupling is left out, which can move the gradients at and beside Sb. In our tests it moved some heavy elements' by next to nothing, and Bi's in Bi₂Se₃ by over half.", "The remaining notes are on the crystal's structure and ground state.", "The gap in r²SCAN+rVV10 is typically 20 to 30% too narrow, by our tests."], "caution": "The crystal's structure or ground state is in some doubt; see the notes after the results.", "structure": {"cell": {"a": 4.248, "b": 9.823, "c": 13.172, "beta": 108.32}, "sites": [["Sb", "4e", 0.1125, 0.1781, 0.4885], ["Sb", "4e", 0.3911, 0.1751, 0.7625], ["S", "4e", 0.0843, 0.6071, 0.6017], ["S", "4e", 0.3576, 0.1018, 0.348], ["S", "4e", 0.4101, 0.7072, 0.3767]], "relaxed_in": "r²SCAN+rVV10", "starting_structure": "a calculated one from the Open Quantum Materials Database"}, "values": {"sites": {"Sb1": {"Vzz_1e21_V_per_m2": -25.3, "asymmetry": 0.17, "Vzz_axis": "at 42° to its shortest bond (to S)", "isotope": "121Sb", "quadrupole_coupling_size_MHz": 333, "highest_NQR_line_MHz": 99.2}, "Sb2": {"Vzz_1e21_V_per_m2": -22.9, "asymmetry": 0.27, "Vzz_axis": "at 56° to its shortest bond (to S)", "isotope": "121Sb", "quadrupole_coupling_size_MHz": 301, "highest_NQR_line_MHz": 89.1}, "S1": {"Vzz_1e21_V_per_m2": -13.2, "asymmetry": 0.7, "isotope": "33S", "quadrupole_coupling_size_MHz": 22.1, "highest_NQR_line_MHz": 11.9}, "S2": {"Vzz_1e21_V_per_m2": -12.9, "asymmetry": 0.56, "isotope": "33S", "quadrupole_coupling_size_MHz": 21.7, "highest_NQR_line_MHz": 11.4}, "S3": {"Vzz_1e21_V_per_m2": -12.6, "asymmetry": 0.38, "isotope": "33S", "quadrupole_coupling_size_MHz": 21.2, "highest_NQR_line_MHz": 10.8}}}, "ground_state": {"method": "r²SCAN+rVV10", "program": "dft", "energy_above_hull_meV_per_atom": 34, "magnetic_order": "none"}, "notes_on_the_results": {"notes": ["By Löwdin's projections, Sb1's p orbital along the axis of Vzz holds 0.99 electrons, and the two across it 0.74 each on average; Sb2's p orbital along the axis of Vzz holds 0.97 electrons, and the two across it 0.73 each on average. These counts move charge from anions to cations, so they compare only between sites with like neighbours, and to about 0.03 electron. In our tests such counts followed large changes of a gradient, but not always those of about 10%.", "The remaining notes are on the crystal's structure and ground state.", "The crystal lies 34 meV per atom above another structure of this formula, one from the Materials Project in space group Pnma, whose strongest bonds, judged by their lengths, form chains."]}, "run_times": {"this_property": ["r²SCAN+rVV10 single point with electric field gradients (20 atoms, 84 k-points): 15 s on 16 vCPUs (AMD EPYC).", "r²SCAN+rVV10 single point (20 atoms, 84 k-points): 19 s on 16 vCPUs (AMD EPYC).", "Together these used 9.1 vCPU-minutes."]}}